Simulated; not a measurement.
{"formula": "NiRuSbO6", "space_group": "P-31c", "property": "a calculation that gave no result", "of": {"calculation": "magnetocrystalline anisotropy", "settings": {"functional": "r2SCAN", "self-consistent": false}}, "method": {"name": "magnetocrystalline anisotropy, for the crystal as relaxed in r²SCAN+U (U = 2.4 eV on Ni)", "program": "dft"}, "notes": ["The remaining notes are on the crystal's structure and ground state.", "The magnetic orders were compared without spin–orbit coupling, which is strong on Ru, and can change which is lowest.", "r²SCAN+U can choose the wrong magnetic order, or give one to a crystal that really has none."], "caution": "The crystal's structure or ground state is in some doubt; see the notes after the results.", "structure": {"cell": {"a": 5.118, "c": 8.76}, "sites": [["Ni", "2b", 0, 0, 0], ["Ru", "2c", "1/3", "2/3", 0.25], ["Sb", "2d", "2/3", "1/3", 0.25], ["O", "12i", 0.0057, 0.3515, 0.1302]], "relaxed_in": "r²SCAN+U (U = 2.4 eV on Ni)", "starting_structure": "a calculated one from the Alexandria database"}, "ground_state": {"method": "r²SCAN+U", "program": "dft", "energy_above_hull_meV_per_atom": 93, "magnetic_order": "antiferromagnetic"}, "notes_on_the_results": {"notes": ["The anisotropy is not settled, since the spins' response to spin–orbit coupling comes out unstable. An unstable response may be the method's fault, or the calculated collinear order may be no minimum.", "The remaining notes are on the crystal's structure and ground state.", "The crystal has moments on Ru, which has no U, and in our tests on such compounds the gap in r²SCAN+U was typically a third of HSE06's."]}, "run_times": {"this_calculation": ["r²SCAN single point with force-theorem magnetic anisotropy, stopped by an error, 3 runs (36 atoms, 24 k-points, spin-polarised): 54 s to 1.7 min each on 16 vCPUs (AMD EPYC), summing to 3.8 min."]}}